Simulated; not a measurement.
{"formula": "Mn4Ni15Ge", "space_group": "P4/mmm", "property": "magnetic ground state among collinear orders", "method": {"name": "r²SCAN", "program": "dft", "known_error": "On metals of V to Ni other than oxides and halides in our tests, it told rightly whether a magnet has a net moment or is an antiferromagnet in 82 of 96, made strong magnets' net moments 14% too large on average, and gave moments to 13 of 22 that have no magnetic order. Its competing phases and elements may have used any of our builds. Put on one zero, their energies agreed within 0.13 meV per atom in nine of ten, but about one magnetic run in fifty ended in another state."}, "notes": ["The moments are spins alone, and a site's is that within a sphere whose radius is about 0.4 of its atom's shortest bond.", "A label such as Mn1 counts that element's sites, in the structure's order.", "Moments that are too large can reverse the polarisation's sign, as they do in iron.", "In our tests r²SCAN made most magnetic metals' net moments too large, a few by over half. A weak moment can be several times too large, and even a large one may not be real."], "caution": "Some of these results are doubtful; see the notes after them.", "structure": {"cell": {"a": 3.55, "c": 17.702}, "sites": [["Mn", "2g", 0, 0, 0.1999], ["Mn", "2g", 0, 0, 0.3998], ["Ni", "1c", 0.5, 0.5, 0], ["Ni", "2e", 0, 0.5, 0.5], ["Ni", "2h", 0.5, 0.5, 0.1984], ["Ni", "2h", 0.5, 0.5, 0.3997], ["Ni", "4i", 0, 0.5, 0.0987], ["Ni", "4i", 0, 0.5, 0.2995], ["Ge", "1a", 0, 0, 0]], "relaxed_in": "r²SCAN", "starting_structure": "a calculated one from the Alexandria database"}, "values": {"magnetic_order": "ferromagnetic", "kind_of_order_is_decided_in_this_method": true, "net_moment_μB_per_formula_unit": 23.09, "magnetisation_T": 1.21, "site_moments_μB": {"Mn1": 3.56, "Mn2": 3.54, "Ni1": 0.35, "Ni2": 0.74, "Ni3": 0.73, "Ni4": 0.76, "Ni5": 0.5, "Ni6": 0.75}, "spin_polarisation_at_fermi_level_percent": -31, "list_of_orders": [{"order": "parallel spins", "energy_meV_per_magnetic_atom": 0}, {"order": "spins opposed in none of the Mn1–Mn2 pairs at 3.54 Å, none of the Mn2–Mn2 pairs at 3.55 Å, none of the Mn1–Mn1 pairs at 3.55 Å and all at 7.08 Å", "energy_meV_per_magnetic_atom": 5.5}, {"order": "spins opposed in none of the Mn1–Mn2 pairs at 3.54 Å, 1/5 of the Mn2–Mn2 pairs at 3.55 Å, none of the Mn1–Mn1 pairs at 3.55 Å and none at 7.08 Å", "energy_meV_per_magnetic_atom": 23}, {"order": "spins opposed in all of the Mn1–Mn2 pairs at 3.54 Å, none of the Mn2–Mn2 pairs at 3.55 Å, none of the Mn1–Mn1 pairs at 3.55 Å and none at 7.08 Å", "energy_meV_per_magnetic_atom": 47}]}, "ground_state": {"method": "r²SCAN", "program": "dft", "energy_above_hull_meV_per_atom": 3}, "notes_on_the_results": {"notes": ["By their coarse meshes of k-points, the list's energies can be several meV off.", "The polarisation is averaged over about 0.1 eV, and is negative since it favours the minority spin.", "This is the lowest state found from 26 collinear starts. The list's distances and energies, per magnetic atom, are from rougher runs with fewer k-points, on the structure relaxed from parallel spins. With the two compared states relaxed and with the full k-points, the best other state lies 4.7 meV per magnetic atom higher. The list leaves out further states, from +28 up. The atoms that count as magnetic here are all of the Mn and 93% of the Ni."]}}